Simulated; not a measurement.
{"formula": "Mn2Ni9Al", "space_group": "P4/mmm", "property": "plasma frequency and Fermi velocity", "method": {"name": "r²SCAN", "program": "The DFT code and BoltzTraP2 26.3.1", "known_error": "In our tests on 28 metals, its plasma frequencies missed the measured ones by 13% in the median and were mostly too high, most of all in the magnets Fe and FeSn, at 1.7 and 2.6 times the measured."}, "notes": ["BoltzTraP2 interpolated the bands from 164 irreducible k-points. The sums over the Fermi surface are at 300 K, without spin–orbit coupling. The plasma frequency is Drude's, unscreened. All electrons are taken to have one mean free path λ, which isn't calculated. Correlations that make electrons heavier are left out.", "These are the figures of the magnetic order that is given, and can change much with that order.", "The remaining notes are on the crystal's structure and ground state.", "r²SCAN can give a metal moments that are too large, or that the real one lacks, and can choose the wrong order."], "values": {"plasma_frequency_eV": 4.64, "rms_fermi_velocity_1e5_m_per_s": 4.2, "resistivity_times_mean_free_path_1e-16_ohm_m2": 11.2, "lowest_plasma_frequency_eV": 4.55, "highest_plasma_frequency_eV": 4.68, "resistivity_times_mean_free_path_along_best_axis_1e-16_ohm_m2": 10.6, "resistivity_times_mean_free_path_along_worst_axis_1e-16_ohm_m2": 12.7, "spin_polarisation_of_current_percent": 56}, "structure": {"cell": {"a": 3.548, "c": 10.573}, "sites": [["Mn", "2g", 0, 0, 0.3324], ["Ni", "1c", 0.5, 0.5, 0], ["Ni", "2e", 0, 0.5, 0.5], ["Ni", "2h", 0.5, 0.5, 0.3319], ["Ni", "4i", 0, 0.5, 0.165], ["Al", "1a", 0, 0, 0]], "relaxed_in": "r²SCAN", "starting_structure": "a calculated one from the Alexandria database"}, "ground_state": {"method": "r²SCAN", "program": "dft", "energy_above_hull_meV_per_atom": 6, "magnetic_order": "ferromagnetic"}, "notes_on_the_results": {"notes": ["The plasma frequency is 4.68 eV in the ab plane and 4.55 along c, with a root mean square of 4.64.", "The resistivity times λ is 10.6 × 10⁻¹⁶ Ω m² in the ab plane and 12.7 along c, with a harmonic mean of 11.2.", "The mean plasma frequency is 4.10 eV for the majority spin and 2.17 eV for the minority spin, which add in squares. In these sums the two spins have 0.20 and 0.32 states per eV and atom, with root-mean-square velocities of 6.03 and 2.50 × 10⁵ m/s. With one relaxation time, the current's spin polarisation is 56%, in favour of the majority spin."]}, "run_times": {"this_property": ["r²SCAN single point with band energies, 3 runs (12 atoms, 726 k-points, spin-polarised): from 21 s (bands at 60 k-points) to 34 s (bands at 320 k-points) on 16 vCPUs (AMD EPYC), summing to 81 s.", "BoltzTraP2, band interpolation and Boltzmann transport, 2 runs (12 atoms, 22 bands): 23 s (164 irreducible k-points) and 28 s (60 irreducible k-points) on 4 vCPUs (AMD EPYC).", "Together these used 25 vCPU-minutes."]}}